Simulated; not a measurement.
{"formula": "GaAlAs2", "space_group": "P-4m2", "property": "core-level binding energy in X-ray photoemission", "of": {"line": "As 3d5/2"}, "method": {"name": "HSE06 without the valence electrons' spin–orbit coupling, with a core electron taken out of one atom in a supercell of 32 atoms, and the valence electrons relaxed (ΔSCF)", "program": "dft", "known_error": "In our tests without moments, this calculation in HSE06 put 15 measured lines of elements past Ti too low by 0.4 to 2.8 eV, so only differences between one element's crystals should be set against measurements."}, "notes": ["The hole leaves the supercell charged. The DFT code adds 0.24 eV for its periodic images, with the electrons' permittivity of 9.7 that it gives in r²SCAN.", "Counted from the valence band's top, an energy tells as much of that top as of the atom's charge, and a spectrum that is counted from the Fermi level would lie higher.", "The energies are the calculation's own, with no measured line to set their scale. In the supercell, the DFT code's search for a lower state of the electrons was off. Satellites, vibrations and surfaces are left out.", "The remaining notes are on the crystal's structure and ground state.", "The gap in r²SCAN is typically 20 to 30% too narrow, by our tests."], "values": {"binding_energy_from_the_valence_band_top_eV": 39.77, "counted_from": "the valence band's top"}, "structure": {"cell": {"a": 4.013, "c": 5.668}, "sites": [["Ga", "1a", 0, 0, 0], ["Al", "1c", 0.5, 0.5, 0.5], ["As", "2g", 0, 0.5, 0.2507]], "relaxed_in": "r²SCAN", "starting_structure": "a calculated one from the Open Quantum Materials Database"}, "ground_state": {"method": "r²SCAN", "program": "dft", "energy_above_hull_meV_per_atom": 4, "magnetic_order": "none"}, "notes_on_the_results": {"notes": ["The same calculation in plain r²SCAN gives 40.87 eV. Part of that difference is the core's own, and alike in all of the element's crystals."]}, "run_times": {"this_property": ["HSE06 single point (4 atoms, 128 k-points): 12 s on 16 vCPUs (AMD EPYC).", "r²SCAN DFPT permittivity and Born charges with their ground state (4 atoms, 245 k-points, 968-point k-mesh for the density and further k-points of its own for the field's response): 42 s on 4 vCPUs (AMD EPYC).", "pydefect, image-charge correction: 2 s on 4 vCPUs (Intel Xeon).", "HSE06 ΔSCF core-level binding energy from a ground state and a spin-polarised core-hole run (32 atoms, 16 k-points): 8.9 min on 32 vCPUs (AMD EPYC).", "r²SCAN single point (4 atoms, 128 k-points): 6 s on 4 vCPUs (AMD EPYC).", "r²SCAN ΔSCF core-level binding energy from a ground state and a spin-polarised core-hole run (32 atoms, 16 k-points): 55 s on 16 vCPUs (AMD EPYC).", "Together these used 5.1 vCPU-hours."]}}